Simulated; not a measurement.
{"formula": "Hf3Rh2Al3", "space_group": "P-62m", "property": "electric field gradients and quadrupole couplings", "method": {"name": "r²SCAN", "program": "dft", "known_error": "In our tests on 74 crystals, 83 quadrupole couplings of various elements lay typically 10% from the measured ones, and within 25% four times in five, though small ones can be far off."}, "notes": ["The gradients are for atoms at rest. Vzz is the tensor's principal value of largest size. A coupling is the size of eQVzz/h, for the isotope's tabulated quadrupole moment Q (Stone, IAEA, INDC(NDS)-0833, 2021).", "Spin–orbit coupling is left out, which can move the gradients at and beside Hf. In our tests it moved some heavy elements' by next to nothing, and Bi's in Bi₂Se₃ by over half."], "caution": "Some of these results are doubtful; see the notes after them.", "structure": {"cell": {"a": 7.121, "c": 3.27}, "sites": [["Hf", "3f", 0.4179, 0, 0], ["Rh", "2d", "1/3", "2/3", 0.5], ["Al", "3g", 0.7711, 0, 0.5]], "relaxed_in": "r²SCAN", "starting_structure": "a calculated one from the Alexandria database"}, "values": {"sites": {"Hf": {"Vzz_1e21_V_per_m2": 20.7, "asymmetry": 0.18, "isotope": "177Hf", "quadrupole_coupling_size_MHz": 1690, "highest_NQR_line_MHz": 361}, "Rh": {"Vzz_1e21_V_per_m2": 13.0, "asymmetry": 0.0}, "Al": {"Vzz_1e21_V_per_m2": -2.05, "asymmetry": 0.7, "Vzz_axis": "at right angles to c", "isotope": "27Al", "quadrupole_coupling_size_MHz": 7.27, "highest_NQR_line_MHz": 2.02}}}, "ground_state": {"method": "r²SCAN", "program": "dft", "energy_above_hull_meV_per_atom": 106, "magnetic_order": "none"}, "notes_on_the_results": {"notes": ["By Löwdin's projections, Al's p orbital along the axis of Vzz holds 0.91 electrons, and the two across it 0.74 each on average. These counts move charge from anions to cations, so they compare only between sites with like neighbours, and to about 0.03 electron. In our tests an imbalance of under 0.2 electron followed the gradient poorly.", "At Hf and Rh, a coarser mesh of k-points may change the gradient by up to a quarter, or by 0.04 × 10²¹ V/m² where it is small."]}, "run_times": {"this_property": ["r²SCAN single point with electric field gradients (8 atoms, 3,600 k-points): 11 s on 16 vCPUs (AMD EPYC).", "r²SCAN single point with electric field gradients (8 atoms, 1,539 k-points): 53 s on 4 vCPUs (Intel Xeon).", "r²SCAN single point (8 atoms, 735 k-points): 32 s on 4 vCPUs (Intel Xeon).", "Together these used 8.6 vCPU-minutes."]}}